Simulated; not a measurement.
{"formula": "HfZr3Co4", "space_group": "Pmmm", "property": "magnetic moments under pressure", "method": {"name": "r²SCAN, from cells of slightly less and more volume with the shape and atoms relaxed, at 0 K", "program": "dft", "known_error": "In our tests of r²SCAN on three strongly magnetic metals, the net moment's fall with pressure was within 12% of the measured one in two of them, but three times too small in YFe₂, and in 29 crystals whose d ln m/d ln V was 1 or more, another meta-GGA found no magnetic order in half, and typically differed by a factor of two in the rest."}, "notes": ["The values leave out spin–orbit coupling.", "The remaining notes are on the crystal's structure and ground state.", "r²SCAN puts the magnetic metals Cr, Fe and Co too low in energy beside many of their compounds, so one that has been made can seem unstable, most of all where that element is among its competing phases.", "r²SCAN can give a metal moments that are too large, or that the real one lacks, and can choose the wrong order."], "values": {"log_moment_slope_with_log_volume": 1.66, "hydrostatic_bulk_modulus_GPa": 137}, "structure": {"cell": {"a": 3.197, "b": 4.524, "c": 9.055}, "sites": [["Hf", "1a", 0, 0, 0], ["Zr", "1c", 0, 0, 0.5], ["Zr", "2r", 0, 0.5, 0.2488], ["Co", "1f", 0.5, 0.5, 0], ["Co", "1h", 0.5, 0.5, 0.5], ["Co", "2s", 0.5, 0, 0.2471]], "relaxed_in": "r²SCAN", "starting_structure": "a calculated one from the Alexandria database"}, "ground_state": {"method": "r²SCAN", "program": "dft", "energy_above_hull_meV_per_atom": 2, "magnetic_order": "ferromagnetic"}, "notes_on_the_results": {"notes": ["With 2% less and more volume (steps of 0.02 in ln V), and the shape and atoms relaxed, in the same magnetic order, the pressure changes by +2.85 and −2.63 GPa, which is a bulk modulus of 137 GPa. Each 1% of volume changes a by 0.34%, b by 0.33% and c by 0.33%.", "The integral of the spin density's size, which is 1.00 μB per atom, changes by −3.34% when squeezed and by +3.31% when stretched, so d ln m/d ln V is 1.66. The net moment changes by −0.006 and +0.003 μB per formula unit."]}, "run_times": {"this_property": ["r²SCAN relaxation in a fixed cell, 6 runs (8 atoms, 640 k-points, spin-polarised): from 24 s (1 step) to 63 s (4 steps) on 16 vCPUs (Intel Xeon), summing to 4.7 min."]}}